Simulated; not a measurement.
{"formula": "LuCuS2", "space_group": "Pnma", "property": "orbital make-up of the electronic states", "method": {"name": "r²SCAN, with Löwdin's projections of the states", "program": "our DFT code", "known_error": "In our tests on 61 crystals, our DFT code and VASP agreed within 0.05 eV on a centre and 1 point on a share nine times in ten, but another choice of orbitals often changes a share by 10 to 60% of itself, and typically moves a centre by 0.1 eV, or by 0.3 for an early metal's d and 0.7 for a metal's p."}, "notes": ["Our DFT code projects the states on free atoms' orbitals, made orthogonal by Löwdin's method, and our own script averages over energy, so counts and shares are approximate.", "A shell's centre is the mean energy of the middle 80% of its filled states, over all its element's atoms, and its marks are the means around their 10% and 90% points. Its count includes its share of the bonds, so a formally empty shell has one too.", "Energies are from the valence-band top, and states are counted down to −12 eV, or −17 for Lu 5d and S 3p. A shell may have gaps between its marks, so its centre is a mean and needn't be a level. Weight in a distant band can pull a mark far out, and the centre too.", "The shares of the highest filled and the lowest empty state are means over any states that are degenerate with them. Those within 0.3 eV can differ, since a flatter band nearby can outweigh that state.", "The rest of the states lies in shells that aren't named, such as most elements' outer s, or in no orbital, as between the atoms. Most metals' empty p shells aren't projected on, so their neighbours' counts and shares take in part of that weight.", "The d shell of Lu is wide enough to take in part of the neighbours' states, so its weight in the filled states can be too high.", "r²SCAN puts Lu's filled 4f levels too high, so their centre is too shallow.", "These states are calculated without spin–orbit coupling, which would split Lu 4f.", "The remaining notes are on the crystal's structure and ground state.", "r²SCAN puts Cu's and Ag's filled d levels too high, so such a compound's gap is typically 0.6 to 1.1 eV too narrow, and can close."], "structure": {"cell": {"a": 13.124, "b": 3.876, "c": 6.193}, "sites": [["Lu", "4c", 0.1342, 0.25, 0.0009], ["Cu", "4c", 0.4539, 0.25, 0.883], ["S", "4c", 0.2937, 0.25, 0.7375], ["S", "4c", 0.4599, 0.25, 0.2593]], "relaxed_in": "r²SCAN", "starting_structure": "a calculated one from the Materials Project"}, "values": {"filled_shells": {"Lu 5d": {"electrons_per_atom": 1.9, "centre_eV": null, "lower_mark_eV": null, "upper_mark_eV": -1.1}, "Lu 4f": {"electrons_per_atom": 14.0, "centre_eV": -4.68, "lower_mark_eV": -4.8, "upper_mark_eV": -4.5}, "Cu 3d": {"electrons_per_atom": 9.7, "centre_eV": -1.87, "lower_mark_eV": -3.8, "upper_mark_eV": -0.7}, "S 3p": {"electrons_per_atom": 4.8, "centre_eV": -3.42, "lower_mark_eV": -5.4, "upper_mark_eV": -0.9}}, "shares_within_0.3_eV_of_the_valence_band_top_percent": {"S 3p": 52, "Cu 3d": 42, "Lu 5d": 3, "Lu 4f": 1, "the rest": 2}, "shares_within_0.3_eV_of_the_conduction_band_bottom_percent": {"Lu 5d": 65, "S 3p": 9, "Cu 3d": 6, "the rest": 20}, "shares_of_the_highest_filled_state_percent": {"S 3p": 57, "Cu 3d": 41, "Lu 4f": 1, "Lu 5d": 1, "the rest": 1}, "shares_of_the_lowest_empty_state_percent": {"Lu 5d": 65, "S 3p": 7, "Cu 3d": 6, "the rest": 22}}, "ground_state": {"method": "r²SCAN", "program": "our DFT code", "energy_above_hull_meV_per_atom": 0, "magnetic_order": "none"}, "notes_on_the_results": {"notes": ["Part of Lu 5d lies far down, among the s bands, which pull its lower mark down to −13.0 eV, and can pull its centre too, which comes out at −4.63 eV, so neither is given as a value.", "The remaining notes are on the crystal's structure and ground state.", "The crystal's relaxation began in space group P2_12_12_1 with 16 atoms in the primitive cell, and ended within 0.03 Å of the higher symmetry of space group Pnma."]}, "run_times": {"this_property": ["Our DFT code, r²SCAN single point with density of states (16 atoms, 84 k-points, 630-point k-mesh for the density of states): 64 s on 16 vCPUs (AMD EPYC)."]}}